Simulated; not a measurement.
{"formula": "Mg2ZnMnO4", "space_group": "I-42m", "property": "phonon spectrum", "method": {"name": "harmonic phonons by finite displacements in r²SCAN+U", "program": "The DFT code for the forces and phonopy 4.13 for the interpolation, with our own scripts for the force constants and sums", "known_error": "In our tests of r²SCAN on magnetic insulators, mostly with a U, the highest optical frequency at Γ, without any longitudinal shift, was typically 1% from the measured one and at worst 35% (17 crystals), and the entropy, which lacks the spins' part, up to 22% too low (4)."}, "notes": ["The force constants are from frozen waves at 5 distinct wavevectors, on a superlattice that is at least 9 Å across.", "Its magnetic state has less symmetry than its space group, as has any distortion that comes with it, which can split modes, and where it makes two kinds of one named point, the softer is listed.", "The LO–TO splitting is from Born charges and ε∞ found by perturbation theory with PBEsol+U, on the crystal as relaxed in PBEsol+U, with a U of 3.9 eV on Mn, so the longitudinal modes and the highest frequency are less sure than the rest.", "The optical frequencies at Γ are without the shift of the longitudinal modes.", "On a superlattice under 10 Å across the displacements may be off by 5% or more, since it has few of the long waves on which they rest.", "The sums over the modes are given whether or not the crystal survives to each temperature, and leave out anharmonicity, thermal expansion and the spins' part.", "An instability between the calculated wavevectors could be missed, as could a weak one to a uniform strain.", "The Debye temperature is that of a Debye spectrum with the same mean frequency, and can lie far from the usual one, which rests on the sound waves.", "The dispersion's lines are in the reciprocal axes of the conventional cell, and run from Γ up to the wave that doubles the primitive cell. A point with * is interpolated, which is least sure for the lowest branches, and can make a real mode imaginary. At ζ = 0 the longitudinal modes have their shift for that direction. On a superlattice under 10 Å across, a low mode with * can be off by half or more, as one was in our test of HfVGe. The moments make some equivalent directions unlike. Each line is only one of those, and its indices don't say which.", "Wavevectors q are in the reciprocal axes of the conventional cell.", "The remaining notes are on the crystal's structure and ground state.", "In our tests on oxides of divalent Mn or Ni, the gap in r²SCAN with a U was mostly too narrow, by up to 1.8 eV.", "r²SCAN+U can choose the wrong magnetic order, or give one to a crystal that really has none."], "structure": {"cell": {"a": 4.617, "c": 9.164}, "sites": [["Mg", "4d", 0, 0.5, 0.25], ["Zn", "2a", 0, 0, 0], ["Mn", "2b", 0, 0, 0.5], ["O", "8i", 0.2429, 0.2429, 0.1294]], "relaxed_in": "r²SCAN+U (U = 1.7 eV on Mn)", "starting_structure": "a calculated one from the Alexandria database"}, "values": {"has_imaginary_modes": false, "highest_frequency_cm-1": 644, "optical_frequencies_at_gamma_cm-1": [166, 187, 187, 193, 193, 274, 337, 370, 370, 420, 420, 476, 492, 492, 493, 494, 501, 526, 526, 533, 536], "highest_longitudinal_frequency_at_gamma_cm-1": 635, "frequencies_at_zone_boundary_cm-1": {"q = (1/2, 1/2, 0)": [99, 102, 107, 113, 140, 148, 172, 202, 284, 333, 359, 385, 413, 413, 475, 489, 489, 489, 519, 521, 534, 545, 550, 574], "q = (1/2, 0, 1/2)": [110, 115, 128, 140, 160, 164, 248, 256, 282, 286, 326, 327, 426, 449, 464, 469, 498, 501, 509, 523, 532, 533, 592, 596], "q = (0, 0, 1)": [110, 110, 144, 159, 159, 171, 171, 181, 240, 268, 388, 388, 419, 419, 447, 492, 493, 519, 523, 526, 526, 541, 554, 644]}, "dispersion_cm-1": {"(ζ, 0, 0)": {"ζ = 0": [0, 0, 0, 166, 187, 189, 193, 193, 274, 337, 370, 370, 420, 475, 476, 492, 493, 494, 496, 501, 526, 533, 536, 634], "ζ = 1/4*": [66, 73, 107, 150, 157, 185, 209, 212, 284, 331, 348, 353, 423, 471, 472, 477, 485, 497, 515, 518, 525, 526, 544, 629], "ζ = 1/2*": [110, 111, 123, 131, 165, 170, 247, 260, 270, 299, 315, 333, 426, 452, 453, 478, 496, 499, 509, 524, 529, 552, 566, 608], "ζ = 3/4*": [107, 118, 136, 145, 160, 173, 201, 235, 244, 281, 350, 369, 422, 431, 448, 485, 487, 505, 521, 525, 530, 566, 568, 613], "ζ = 1": [110, 110, 144, 159, 159, 171, 171, 181, 240, 268, 388, 388, 419, 419, 447, 492, 493, 519, 523, 526, 526, 541, 554, 644]}, "(ζ, ζ, 0)": {"ζ = 0": [0, 0, 0, 166, 187, 189, 193, 193, 274, 337, 370, 370, 420, 475, 476, 492, 493, 494, 496, 501, 526, 533, 536, 634], "ζ = 1/8*": [36, 60, 83, 158, 177, 183, 184, 214, 281, 334, 348, 373, 421, 470, 479, 484, 484, 492, 506, 515, 525, 529, 539, 631], "ζ = 1/4*": [66, 114, 135, 147, 148, 159, 175, 256, 264, 325, 331, 378, 420, 456, 472, 481, 482, 502, 516, 517, 524, 534, 538, 620], "ζ = 3/8*": [90, 116, 119, 122, 155, 159, 184, 190, 285, 330, 346, 382, 416, 428, 473, 483, 486, 501, 520, 523, 524, 534, 544, 597], "ζ = 1/2": [99, 102, 107, 113, 140, 148, 172, 202, 284, 333, 359, 385, 413, 413, 475, 489, 489, 489, 519, 521, 534, 545, 550, 574]}, "(0, 0, ζ)": {"ζ = 0": [0, 0, 0, 166, 187, 187, 193, 193, 274, 349, 370, 370, 420, 420, 490, 492, 492, 494, 501, 526, 526, 533, 536, 635], "ζ = 1/4*": [36, 36, 58, 163, 185, 185, 189, 189, 269, 339, 373, 373, 420, 420, 478, 492, 492, 497, 512, 526, 526, 535, 537, 636], "ζ = 1/2*": [69, 69, 112, 156, 176, 176, 183, 183, 257, 315, 380, 380, 419, 419, 462, 492, 492, 504, 526, 526, 526, 533, 546, 639], "ζ = 3/4*": [97, 97, 147, 159, 165, 165, 175, 175, 245, 285, 386, 386, 419, 419, 451, 492, 492, 513, 526, 526, 528, 537, 552, 643], "ζ = 1": [110, 110, 144, 159, 159, 171, 171, 181, 240, 268, 388, 388, 419, 419, 447, 492, 493, 519, 523, 526, 526, 541, 554, 644]}}, "density_of_states": {"bin_width_cm-1": 40, "percent_of_modes": [0, 1, 7, 11, 9, 3, 4, 5, 6, 4, 7, 8, 14, 15, 4, 2, 0]}, "mean_frequency_cm-1": 357, "mean_frequency_by_element_cm-1": {"Mg": 356, "Zn": 183, "Mn": 201, "O": 440}, "debye_temperature_of_the_mean_frequency_K": 685, "widest_gap_cm-1": 25, "branch_groups": [{"branches": 12, "range_cm-1": [0, 388], "kinetic_energy_percent": {"Mg": 31, "Zn": 23, "O": 23, "Mn": 22}}, {"branches": 12, "range_cm-1": [413, 644], "kinetic_energy_percent": {"O": 77, "Mg": 19}}], "zero_point_energy_meV_per_atom": 66.4, "vibrational_free_energy_meV_per_atom": {"50 K": 66, "100 K": 65, "200 K": 57, "298 K": 41, "600 K": -42, "1000 K": -208}, "vibrational_entropy_J_per_K_mol_atoms": {"50 K": 1.0, "100 K": 4.2, "200 K": 11.6, "298 K": 18.4, "600 K": 33.5, "1000 K": 45.6}, "isochoric_heat_capacity_J_per_K_mol_atoms": {"50 K": 2.5, "100 K": 7.1, "200 K": 14.8, "298 K": 19.1, "600 K": 23.2, "1000 K": 24.3}, "isochoric_specific_heat_at_298_K_J_per_g_K": 0.656, "mean_on_site_force_constant_N_per_m": {"Mg": 213, "Zn": 172, "Mn": 174, "O": 199}, "rms_displacement_along_one_axis_at_298_K_Å": {"Mg": 0.079, "Zn": 0.083, "Mn": 0.085, "O": 0.082}, "rms_displacement_along_one_axis_at_0_K_Å": {"Mg": 0.05, "Zn": 0.042, "Mn": 0.045, "O": 0.055}, "rms_displacement_by_axis_at_298_K_Å": {"Mg": {"c": 0.081, "perpendicular to c": 0.079}, "Zn": {"c": 0.08, "perpendicular to c": 0.084}, "Mn": {"c": 0.084, "perpendicular to c": 0.085}, "O": {"c": 0.082, "perpendicular to c": 0.082}}}, "ground_state": {"method": "r²SCAN+U", "program": "dft", "energy_above_hull_meV_per_atom": 82, "magnetic_order": "antiferromagnetic"}, "notes_on_the_results": {"notes": ["The zone's boundary is listed only where a wave doubles the cell. The softest mode there has 47% of its kinetic energy on Zn, 39% on Mn and 15% on O, and moves the atoms mostly perpendicular to c.", "The forces are those of its calculated antiferromagnetic order at 0 K."]}, "run_times": {"this_property": ["r²SCAN+U single point (16 atoms, 128 k-points, spin-polarised): 38 s on 4 vCPUs (Intel Xeon).", "r²SCAN+U single point, 62 runs (spin-polarised): from 7 s (16 atoms, 128 k-points) to 57 s (32 atoms, 64 k-points) on 16 vCPUs, summing to 32 min.", "PBEsol+U single point, 2 runs (16 atoms, spin-polarised): 19 s (48 k-points) and 33 s (192 k-points) on 4 vCPUs (Intel Xeon).", "PBEsol+U relaxation (16 atoms, 48 k-points, spin-polarised, 5 steps): 42 s on 4 vCPUs (Intel Xeon).", "PBEsol+U single point with band energies (16 atoms, 192 k-points, bands at 76 k-points, spin-polarised): 23 s on 16 vCPUs (Intel Xeon).", "PBEsol+U single point with band energies (16 atoms, 192 k-points, bands at 4 k-points, spin-polarised): 51 s on 4 vCPUs (Intel Xeon).", "PBEsol+U DFPT permittivity and Born charges with their ground state (16 atoms, 128 k-points, further k-points of its own for the field's response, spin-polarised): 75 s on 16 vCPUs (Intel Xeon).", "phonopy, phonon spectrum and thermal properties from given force constants (8 atoms): 3 s on 4 vCPUs (AMD EPYC).", "phonopy, phonon density of states from given force constants (8 atoms): 2 s on 4 vCPUs (AMD EPYC).", "phonopy, phonon dispersion from given force constants (8 atoms): 2 s on 4 vCPUs (AMD EPYC).", "Together these used 9.1 vCPU-hours."]}}